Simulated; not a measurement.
{"formula": "RbSr3Br7", "space_group": "C2/m", "property": "refractive index and optical absorption", "method": {"name": "r²SCAN+rVV10 by independent particles, moved to HSE06's gap, without excitons, local fields, phonons or spin–orbit coupling", "program": "dft", "known_error": "In our tests on 54 crystals with direct gaps over 1.2 eV, it missed the refractive index measured below the gap by 3% on average, while Abbe numbers were about a quarter too high, and absorption near the edge was often only half the measured."}, "notes": ["The onsets rest on HSE06's gap, which is too narrow in such halides, and leave out excitons, which lower a real edge and so take back part of that error. In our tests on five, that gap lay from 1.5 eV under the measured edge of absorption to 0.3 above it.", "The remaining notes are on the crystal's structure and ground state.", "The gap of a halide in r²SCAN+rVV10 is typically 25 to 35% too narrow, by our tests."], "values": {"refractive_index_at_long_wavelengths": 1.75, "electronic_permittivity": 3.07, "refractive_index_at_589_nm": 1.78, "refractive_index_at_589_nm_by_polarisation": {"at 5° from c": 1.77, "nearly perpendicular to the bc plane": 1.78, "along b": 1.8}, "birefringence_at_long_wavelengths": 0.021, "birefringence_at_589_nm": 0.024, "abbe_number": 35, "onset_of_direct_absorption_at_1_per_μm_eV": 5.45, "onset_above_band_gap_eV": 0.32, "onset_of_direct_absorption_at_10_per_μm_eV": 6.26, "direct_absorption_at_589_nm_per_μm": 0, "efficiency_of_an_ideal_solar_cell_0.5_μm_thick_by_direct_absorption_percent": 0.0}, "structure": {"cell": {"a": 9.608, "b": 11.177, "c": 7.527, "beta": 108.59}, "sites": [["Rb", "2a", 0, 0, 0], ["Sr", "2b", 0, 0.5, 0], ["Sr", "4h", 0, 0.271, 0.5], ["Br", "2c", 0, 0, 0.5], ["Br", "4i", 0.3476, 0, 0.2871], ["Br", "8j", 0.1756, 0.2924, 0.2244]], "relaxed_in": "r²SCAN+rVV10", "starting_structure": "a calculated one from the Alexandria database"}, "ground_state": {"method": "r²SCAN+rVV10", "program": "dft", "energy_above_hull_meV_per_atom": 58, "magnetic_order": "none"}, "notes_on_the_results": {"notes": ["Every transition is moved up by 0.61 eV, which makes the least direct gap 5.13 eV, as in HSE06. That is also its band gap.", "The transition across r²SCAN+rVV10's least direct gap, at Γ, is weak: its Kane energy 2|p|²/m is 0.90 eV, as a mean over polarisations. The first transition at that point whose mean Kane energy is 1 eV or more lies 0.31 eV higher.", "Direct absorption that is under 1 per μm, but can still matter in a thick piece, begins at the least direct gap of 5.13 eV.", "Some polarisation reaches 1 per μm at 5.19 eV, and at 5.73 eV all of them do, a spread of 0.53 eV. The first polarisation lies at 34° from a and the last at 3° from c, 77° apart.", "Up to 12 eV, the mean ε₂, smoothed by 0.1 eV, has a peak of 5.2 at 7.8 eV."]}, "run_times": {"this_property": ["HSE06 single point with band energies (11 atoms, 18 k-points, bands at 5 k-points): 16 s on 16 vCPUs (Intel Xeon).", "r²SCAN+rVV10 single point with independent-particle optics (11 atoms, 45 k-points, 125 bands, k·p interpolation between the k-points): 91 s on 4 vCPUs (Intel Xeon).", "r²SCAN+rVV10 single point with independent-particle optics (11 atoms, 45 k-points, 1 k-point for the optics, 51 empty bands): 35 s on 4 vCPUs (Intel Xeon).", "Together these used 13 vCPU-minutes."]}}